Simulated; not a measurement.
{"formula": "SrMg2Bi2", "space_group": "P-3m1", "property": "barrier to an ion's migration", "of": {"ion": "Mg", "charge": 2, "mechanism": "interstitial", "path": "the easiest"}, "method": {"name": "r²SCAN+rVV10 in a supercell, on paths from nudged elastic bands in the learned potential PET-MAD", "program": "The DFT code, with UPET 0.3.1 and ASE 3.30 for the paths", "known_error": "For insulators' own interstitials we have compared only four barriers with measurements, and plain r²SCAN was 0.2 to 0.4 eV too low for F in three fluorites, and 0.06 for Ag in AgBr."}, "notes": ["The barrier is the least energy, above the lowest form of one isolated interstitial, at which the hops that were found join into an endless path. The energy to make the interstitial, its binding to other defects, and zero-point motion are left out.", "The supercell has 45 atoms and repeats every 11.5 Å, with the crystal's lattice held. The interstitial is made by adding Mg²⁺, against a uniform background charge, so no polaron goes with it.", "The potential's own figures, the hops' lengths and the size corrections come from structures that the learned potential PET-MAD relaxed and DFT didn't. The potential was trained on r²SCAN, and has no notion of charge.", "Each energy has its own size correction, for the strain between the defect and its periodic copies, which the potential finds in a cell of 315 atoms.", "Fixed settings of the search for hops, unless a run says otherwise: BFGS relaxes the defect's forms to 0.015 eV/Å or for 150 steps, whichever comes first. Each hop is first relaxed halfway along, in up to 5 of the roomiest ways past the atoms in between. Only hops that may bear on a barrier, and a few more, get a band, by one of those ways. Another way gets one only if its middle lies below that band's top, so a lower way can be missed. A band starts with 5 to 9 images between its ends, and has springs of 1 eV/Å² and the improved tangent. FIRE moves it to 0.3 eV/Å or for 25 steps, and then, with its top image climbing and looser limits for the others, to 0.04 eV/Å or for 80 steps. A band that passes a resting place is split there. A top image that hasn't settled is then moved on its own, by BFGS. A hop is given up if its ends relax to other places, if over 0.12 eV/Å is left on its top image, or if an atom jumps over 2.2 Å between images. In a larger cell BFGS relaxes each form and saddle to 0.01 eV/Å or for 110 steps, with a saddle kept from moving along its unstable mode, or along its band if none is found. It counts as lost there if its fastest atom's distance to one of its 4 nearest neighbours changes by over 0.3 Å. Any band still running 120 minutes into the search is stopped, and so is any relaxation at 180 minutes.", "Fixed settings of the denser bands in PET-MAD: up to 12 hops that still have no saddle, and may decide the easiest path or the barrier that was asked for, get such bands from two starts, and keep the lower. Those have 7 to 35 images between their ends, whatever number the run has set, and springs of 5 eV/Å². FIRE moves them whole for up to 250 steps, and only then do their top images climb, by BFGS. They are given up 220 minutes into the search, and in this potential the search's other two limits on time are 180 minutes longer than usual.", "Fixed settings of DFT's correction of a hop: it takes up to 10 quasi-Newton steps, which start from the potential's force constants and move no atom over 0.2 Å. They end once the next is predicted to change the energy by under 0.02 eV, or 0.06 after the last that is allowed, and that change is added. A saddle whose first forces reach 0.15 eV/Å (rms) is also tested by a step off it, if any step is left.", "The values leave out spin–orbit coupling.", "The remaining notes are on the crystal's structure and ground state.", "The ground state's two gaps alone don't show whether spin–orbit coupling has inverted the bands.", "Without spin–orbit coupling, the gap in r²SCAN+rVV10 of a compound of Pb, Bi or Po can be far wider than the real one, as it is in PbTe and Bi₂Te₃.", "With spin–orbit coupling a gap in r²SCAN+rVV10 is usually too narrow, unless the bands are inverted, so it needn't be nearer the real one than the gap without."], "caution": "Some of these results are doubtful; see the notes after them.", "structure": {"cell": {"a": 4.798, "c": 7.936}, "sites": [["Sr", "1a", 0, 0, 0], ["Mg", "2d", "1/3", "2/3", 0.3742], ["Bi", "2d", "1/3", "2/3", 0.7467]], "relaxed_in": "r²SCAN+rVV10", "starting_structure": "a calculated one from the Materials Project"}, "values": {"barrier_eV": 0.75, "path_crosses_the_crystal": "in the ab plane", "hops_calculated_in_DFT": [{"between": "two like interstitial sites", "atoms_move_by_Å": [2.95, 2.94], "saddle_above_the_lowest_form_eV": 0.75}], "neighbours_of_the_ion_that_moves_farthest": {"at_the_limiting_saddle": "3 Bi at 2.85 to 2.99 Å and 5 Mg at 3.03 to 3.50 Å", "nearest_other_atom_there": "Sr at 3.67 Å", "nearest_Bi_there_had_they_not_moved": "2.82 to 3.09 Å"}, "size_correction_in_the_barrier_eV": 0.02, "by_the_learned_potential_alone": {"barrier_eV": 0.72, "energies_along_the_limiting_hop_without_size_correction_eV": [0.0, 0.2, 0.51, 0.66, 0.7, 0.67, 0.52, 0.2, 0.0], "limiting_hop_bows_by_Å": 0.1}}, "ground_state": {"method": "r²SCAN+rVV10", "program": "dft", "energy_above_hull_meV_per_atom": 0, "magnetic_order": "none"}, "notes_on_the_results": {"notes": ["As the potential relaxes it, without DFT, the interstitial is at (0.00, 0.00, 0.50), with 6 Mg at 3.11 Å and 6 Bi at 3.33 Å.", "On the potential's interstitial and saddle, r²SCAN+rVV10 found forces of 0.07 eV/Å (rms). Relaxing them in r²SCAN+rVV10 moved atoms by up to 0.13 Å. That took 1 step for the interstitial and 1 step for the saddle.", "Joining hops into one network in all three directions takes 2.16 eV, by a calculation that rests partly on structures which only the potential relaxed.", "To the potential this lattice is squeezed, with a mean pressure of 0.8 GPa, which can shift its own values.", "In the supercell the potential has 0.70 eV for the saddle that limits its own easiest path, and on the same structures, with no atom moved, a second potential, PET-OMat, has 0.58 eV.", "The search follows a limited number of forms and hops, and can miss a lower path. Of 2 candidate hops, 1 was followed to a saddle."]}, "run_times": {"this_property": ["The learned potential PET-MAD, relaxations and nudged elastic bands for an interstitial's hops, then single points of the smaller cell in PET-OMat (46 atoms, at least 1 path, minima and saddles relaxed again with 316 atoms): 60 s on 16 vCPUs (AMD EPYC).", "The learned potential PET-MAD, finite-difference Hessian to precondition DFT's steps, 2 runs (46 atoms): 30 to 31 s each on 4 vCPUs (AMD EPYC).", "r²SCAN+rVV10 single point, 4 runs (46 atoms, 1 k-point, charged cell): 31 to 51 s each on 4 vCPUs (Intel Xeon), summing to 2.7 min.", "Together these used 31 vCPU-minutes."]}}